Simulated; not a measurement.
{"material": "Ge/In₀.₀₆₂₅Ga₀.₉₃₇₅P₀.₆₈₇₅Sb₀.₃₁₂₅ on Ge(110)", "family": "junctions between semiconductors of different families", "design": {"substrate": "Ge", "face": "110", "first": "Ge", "second": "In0.0625Ga0.9375P0.6875Sb0.3125"}, "junction": "Ge/In₀.₀₆₂₅Ga₀.₉₃₇₅P₀.₆₈₇₅Sb₀.₃₁₂₅ on Ge(110)", "substrate": "Ge", "face": "110", "method": "VASP 6.6.1. Each layer is strained to the substrate's lattice and relaxed in r²SCAN+rVV10. Its band edges are HSE06's, plus the shift that spin–orbit coupling gives the valence edge in r²SCAN. A superlattice of the two, relaxed in r²SCAN, lines them up. An alloy's conduction edge is the centre of its lowest unfolded valley. In the second layer, high levels have a lower weight in that centre, which falls to nothing between 1.2 and 1.6 eV above the mean energy of the lower half of the valley's weight. In the second layer, the small cell gives only each valley's mean over its equivalent points, which is split as the same strain splits it in the parent crystals, by their HSE06 runs. A parent with no gap, or with no run under this sign of strain, takes a similar crystal's splitting. An alloy's valence edge comes from the centre of its cell's three top levels, split again by the standard three-band formula, with its parents' calculated splitting under this strain and the cell's own strength of spin–orbit coupling.", "check_against_measurements": {"summary": "Against 14 measured junctions between families, the barrier for holes missed by 0.38 eV on average and by up to 0.75. Ten have germanium or its tin alloy as one side, six of them from one laboratory, and all ten steps came out too large in size. Only two join a III–V to a II–VI, and both came out about 0.2 eV too small. The other two, with silicon and copper chloride, came out 0.6 eV too small, and silicon-rich layers were left out of these rules after that was seen. Ten were measured on (001), where the offset depends on the interface's make-up, and all were calculated on (110). Barriers for electrons missed by 0.34 on average, their changes were no better than predicting none, and the gaps weren't scored.", "properties": {"barrier for holes": {"bar": "missed, with values 0.38 eV off on average against a bar of 0.34, though its error in a change is 0.17 where predicting no change has 0.49", "least_change_taken_as_resolved": "0.65 eV"}}, "failed": {"barrier for electrons": "an error in a change of 0.34 eV, against a bar of 0.17 and 0.33 for predicting no change"}}, "limits": "The atoms are at rest and the interfaces abrupt. Each layer is taken as coherent and uniform, whether or not it could be grown so. This method's gaps are mostly too small, by up to about 0.3 eV in cubic III–V compounds, 0.5 in cubic II–VI ones and 0.9 in ZnO, so it can close a narrow gap that is really open. Real interfaces between families mix and dope each other, which is left out. Against the centre of the top levels in cells of 256 atoms, in r²SCAN without spin–orbit coupling, an alloy's valence edge was mostly within 0.04 eV, but up to 0.12 too low in alloys of very unlike anions, whose highest, partly localised level lay up to 0.18 above it. The small cell also mixes the valleys, so the conduction edge can lie 0.3 eV or more above the cell's lowest level, and is then uncertain by about 0.1. The check against measurements was made without the lower weight of high levels or the parents' splitting of the valleys, so it doesn't test those steps.", "definition": "A barrier is the step in energy that a carrier meets in passing from the first layer into the second, as the mean of the superlattice's two interfaces. For electrons it is the second layer's conduction edge less the first's, and for holes the first layer's valence edge less the second's.", "barriers_eV": {"HSE06": {"electrons": 0.362, "holes": 0.417}, "HSE06 with spin–orbit coupling": {"electrons": 0.362, "holes": 0.391}}, "alignment_as_calculated": "of type I, with both carriers in the first layer, though its smaller barrier is near enough to zero for the method's error to change the type", "first_layer": {"material": "Ge", "cell": "four atoms", "unstrained_a_by_Vegards_law_A": 5.65, "mean_strain_in_plane_percent": 0.0, "strain_along_growth_axis_percent": -0.0, "mean_tensile_stress_in_plane_GPa": -0.1, "mean_bond_lengths_A": {"Ge–Ge": 2.447}, "band_gap_eV": {"HSE06": 0.812, "HSE06 with spin–orbit coupling": 0.716}, "HSE06_valleys_above_conduction_edge_eV": {"L": [-0.0, -0.0, 0.0, 0.0], "Γ": [0.09], "Δ": [0.24, 0.24, 0.24], "X": [0.44, 0.44, 0.44]}, "r2SCAN_splitting_of_top_two_valence_bands_eV": 0.0, "structure_before_relaxing": {"cell_A": [[3.995, 0.0, 0.0], [0.0, 5.65, 0.0], [0.0, 0.0, 3.995]], "symbols": ["Ge", "Ge", "Ge", "Ge"], "positions_A": [[0.0, 0.0, 0.999], [0.0, 1.412, 2.996], [1.998, 2.825, 2.996], [1.998, 4.238, 0.999]]}, "structure_after_relaxing": {"cell_A": [[3.995, 0.0, 0.0], [0.0, 5.65, 0.0], [0.0, 0.0, 3.995]], "symbols": ["Ge", "Ge", "Ge", "Ge"], "positions_A": [[0.0, 0.0, 0.999], [0.0, 1.412, 2.996], [1.998, 2.825, 2.996], [1.998, 4.238, 0.999]]}}, "second_layer": {"material": "In0.0625Ga0.9375P0.6875Sb0.3125", "cell": "one special quasirandom structure of 32 atoms", "unstrained_a_by_Vegards_law_A": 5.673, "mean_strain_in_plane_percent": -0.41, "strain_along_growth_axis_percent": 0.2, "mean_tensile_stress_in_plane_GPa": -0.6, "mean_bond_lengths_A": {"Ga–P": 2.387, "Ga–Sb": 2.581, "In–P": 2.524, "In–Sb": 2.716}, "band_gap_eV": {"HSE06": 1.591, "HSE06 with spin–orbit coupling": 1.47}, "HSE06_valleys_above_conduction_edge_eV": {"L": [0.07, 0.07, 0.0, 0.0], "Γ": [0.02], "Δ": [0.06, 0.06, 0.03], "X": [0.13, 0.13, 0.09]}, "splitting_of_top_two_valence_bands_from_its_parents_under_this_strain_eV": 0.032, "small_cells_own_highest_level_above_the_valence_edge_eV": 0.083, "structure_before_relaxing": {"cell_A": [[7.99, 0.0, 0.0], [0.0, 11.3, 0.0], [0.0, 0.0, 8.042]], "symbols": ["In", "Sb", "Ga", "Sb", "Ga", "P", "Ga", "P", "Ga", "P", "Ga", "P", "Ga", "Sb", "Ga", "P", "Ga", "P", "Ga", "Sb", "Ga", "P", "Ga", "Sb", "Ga", "P", "Ga", "P", "Ga", "P", "Ga", "P"], "positions_A": [[0.0, 0.0, 1.005], [0.0, 1.412, 3.016], [1.998, 2.825, 3.016], [1.998, 4.238, 1.005], [0.0, 0.0, 5.027], [0.0, 1.412, 7.037], [1.998, 2.825, 7.037], [1.998, 4.238, 5.027], [0.0, 5.65, 1.005], [0.0, 7.062, 3.016], [1.998, 8.475, 3.016], [1.998, 9.888, 1.005], [0.0, 5.65, 5.027], [0.0, 7.062, 7.037], [1.998, 8.475, 7.037], [1.998, 9.888, 5.027], [3.995, 0.0, 1.005], [3.995, 1.412, 3.016], [5.993, 2.825, 3.016], [5.993, 4.238, 1.005], [3.995, 0.0, 5.027], [3.995, 1.412, 7.037], [5.993, 2.825, 7.037], [5.993, 4.238, 5.027], [3.995, 5.65, 1.005], [3.995, 7.062, 3.016], [5.993, 8.475, 3.016], [5.993, 9.888, 1.005], [3.995, 5.65, 5.027], [3.995, 7.062, 7.037], [5.993, 8.475, 7.037], [5.993, 9.888, 5.027]]}, "structure_after_relaxing": {"cell_A": [[7.99, 0.0, 0.0], [0.0, 11.3, 0.0], [0.0, 0.0, 8.039]], "symbols": ["In", "Sb", "Ga", "Sb", "Ga", "P", "Ga", "P", "Ga", "P", "Ga", "P", "Ga", "Sb", "Ga", "P", "Ga", "P", "Ga", "Sb", "Ga", "P", "Ga", "Sb", "Ga", "P", "Ga", "P", "Ga", "P", "Ga", "P"], "positions_A": [[0.015, -0.146, 0.871], [0.018, 1.409, 3.098], [2.181, 2.831, 3.157], [2.045, 4.243, 1.001], [-0.001, -0.165, 5.118], [0.034, 1.369, 6.9], [2.024, 2.737, 6.891], [2.078, 4.26, 5.025], [-0.0, 5.778, 1.181], [0.027, 7.18, 3.065], [2.028, 8.521, 3.039], [2.131, 9.803, 1.012], [0.151, 5.647, 4.893], [0.013, 7.146, 7.025], [2.146, 8.601, 7.021], [2.036, 9.887, 5.031], [3.968, -0.026, 1.02], [3.947, 1.28, 3.039], [5.783, 2.691, 3.021], [5.941, 4.236, 0.991], [3.99, -0.039, 5.017], [3.979, 1.302, 7.014], [5.991, 2.607, 7.0], [5.954, 4.258, 5.02], [3.988, 5.927, 0.979], [3.975, 7.146, 3.052], [5.964, 8.496, 3.063], [5.855, 9.805, 1.01], [3.886, 5.797, 5.045], [3.964, 7.159, 6.993], [5.828, 8.566, 7.001], [5.948, 9.889, 5.034]]}}, "superlattice_before_relaxing": {"cell_A": [[7.99, 0.0, 0.0], [0.0, 11.3, 0.0], [0.0, 0.0, 32.059]], "symbols": ["Ge", "Ge", "Ge", "Ge", "Ge", "Ge", "Ge", "Ge", "Ge", "Ge", "Ge", "Ge", "Ge", "Ge", "Ge", "Ge", "Ge", "Ge", "Ge", "Ge", "Ge", "Ge", "Ge", "Ge", "Ge", "Ge", "Ge", "Ge", "Ge", "Ge", "Ge", "Ge", "Ge", "Ge", "Ge", "Ge", "Ge", "Ge", "Ge", "Ge", "Ge", "Ge", "Ge", "Ge", "Ge", "Ge", "Ge", "Ge", "Ge", "Ge", "Ge", "Ge", "Ge", "Ge", "Ge", "Ge", "Ge", "Ge", "Ge", "Ge", "Ge", "Ge", "Ge", "Ge", "In", "Sb", "Ga", "Sb", "Ga", "P", "Ga", "P", "Ga", "P", "Ga", "P", "Ga", "Sb", "Ga", "P", "Ga", "P", "Ga", "Sb", "Ga", "P", "Ga", "Sb", "Ga", "P", "Ga", "P", "Ga", "P", "Ga", "P", "In", "Sb", "Ga", "Sb", "Ga", "P", "Ga", "P", "Ga", "P", "Ga", "P", "Ga", "Sb", "Ga", "P", "Ga", "P", "Ga", "Sb", "Ga", "P", "Ga", "Sb", "Ga", "P", "Ga", "P", "Ga", "P", "Ga", "P"], "positions_A": [[7.99, 0.0, 0.999], [7.99, 1.412, 2.996], [1.998, 2.825, 2.996], [1.998, 4.238, 0.999], [7.99, 0.0, 4.994], [7.99, 1.412, 6.992], [1.998, 2.825, 6.992], [1.998, 4.238, 4.994], [7.99, 0.0, 8.989], [7.99, 1.412, 10.987], [1.998, 2.825, 10.987], [1.998, 4.238, 8.989], [7.99, 0.0, 12.984], [7.99, 1.412, 14.982], [1.998, 2.825, 14.982], [1.998, 4.238, 12.984], [7.99, 5.65, 0.999], [7.99, 7.062, 2.996], [1.998, 8.475, 2.996], [1.998, 9.888, 0.999], [7.99, 5.65, 4.994], [7.99, 7.062, 6.992], [1.998, 8.475, 6.992], [1.998, 9.888, 4.994], [7.99, 5.65, 8.989], [7.99, 7.062, 10.987], [1.998, 8.475, 10.987], [1.998, 9.888, 8.989], [7.99, 5.65, 12.984], [7.99, 7.062, 14.982], [1.998, 8.475, 14.982], [1.998, 9.888, 12.984], [3.995, 0.0, 0.999], [3.995, 1.412, 2.996], [5.993, 2.825, 2.996], [5.993, 4.238, 0.999], [3.995, 0.0, 4.994], [3.995, 1.412, 6.992], [5.993, 2.825, 6.992], [5.993, 4.238, 4.994], [3.995, 0.0, 8.989], [3.995, 1.412, 10.987], [5.993, 2.825, 10.987], [5.993, 4.238, 8.989], [3.995, 0.0, 12.984], [3.995, 1.412, 14.982], [5.993, 2.825, 14.982], [5.993, 4.238, 12.984], [3.995, 5.65, 0.999], [3.995, 7.062, 2.996], [5.993, 8.475, 2.996], [5.993, 9.888, 0.999], [3.995, 5.65, 4.994], [3.995, 7.062, 6.992], [5.993, 8.475, 6.992], [5.993, 9.888, 4.994], [3.995, 5.65, 8.989], [3.995, 7.062, 10.987], [5.993, 8.475, 10.987], [5.993, 9.888, 8.989], [3.995, 5.65, 12.984], [3.995, 7.062, 14.982], [5.993, 8.475, 14.982], [5.993, 9.888, 12.984], [0.015, 11.154, 16.852], [0.018, 1.409, 19.078], [2.181, 2.831, 19.137], [2.045, 4.243, 16.981], [7.989, 11.135, 21.098], [0.034, 1.369, 22.881], [2.024, 2.737, 22.871], [2.078, 4.26, 21.006], [7.99, 5.778, 17.162], [0.027, 7.18, 19.046], [2.028, 8.521, 19.02], [2.131, 9.803, 16.992], [0.151, 5.647, 20.874], [0.013, 7.146, 23.006], [2.146, 8.601, 23.002], [2.036, 9.887, 21.011], [3.968, 11.274, 17.0], [3.947, 1.28, 19.019], [5.783, 2.691, 19.002], [5.941, 4.236, 16.972], [3.99, 11.261, 20.997], [3.979, 1.302, 22.994], [5.991, 2.607, 22.981], [5.954, 4.258, 21.0], [3.988, 5.927, 16.96], [3.975, 7.146, 19.032], [5.964, 8.496, 19.044], [5.855, 9.805, 16.991], [3.886, 5.797, 21.026], [3.964, 7.159, 22.974], [5.828, 8.566, 22.982], [5.948, 9.889, 21.014], [0.015, 11.154, 24.891], [0.018, 1.409, 27.118], [2.181, 2.831, 27.177], [2.045, 4.243, 25.02], [7.989, 11.135, 29.138], [0.034, 1.369, 30.92], [2.024, 2.737, 30.91], [2.078, 4.26, 29.045], [7.99, 5.778, 25.201], [0.027, 7.18, 27.085], [2.028, 8.521, 27.059], [2.131, 9.803, 25.031], [0.151, 5.647, 28.913], [0.013, 7.146, 31.045], [2.146, 8.601, 31.041], [2.036, 9.887, 29.05], [3.968, 11.274, 25.04], [3.947, 1.28, 27.058], [5.783, 2.691, 27.041], [5.941, 4.236, 25.011], [3.99, 11.261, 29.036], [3.979, 1.302, 31.034], [5.991, 2.607, 31.02], [5.954, 4.258, 29.039], [3.988, 5.927, 24.999], [3.975, 7.146, 27.071], [5.964, 8.496, 27.083], [5.855, 9.805, 25.03], [3.886, 5.797, 29.065], [3.964, 7.159, 31.013], [5.828, 8.566, 31.021], [5.948, 9.889, 29.053]]}, "superlattice_after_relaxing": {"cell_A": [[7.99, 0.0, 0.0], [0.0, 11.3, 0.0], [0.0, 0.0, 32.059]], "symbols": ["Ge", "Ge", "Ge", "Ge", "Ge", "Ge", "Ge", "Ge", "Ge", "Ge", "Ge", "Ge", "Ge", "Ge", "Ge", "Ge", "Ge", "Ge", "Ge", "Ge", "Ge", "Ge", "Ge", "Ge", "Ge", "Ge", "Ge", "Ge", "Ge", "Ge", "Ge", "Ge", "Ge", "Ge", "Ge", "Ge", "Ge", "Ge", "Ge", "Ge", "Ge", "Ge", "Ge", "Ge", "Ge", "Ge", "Ge", "Ge", "Ge", "Ge", "Ge", "Ge", "Ge", "Ge", "Ge", "Ge", "Ge", "Ge", "Ge", "Ge", "Ge", "Ge", "Ge", "Ge", "In", "Sb", "Ga", "Sb", "Ga", "P", "Ga", "P", "Ga", "P", "Ga", "P", "Ga", "Sb", "Ga", "P", "Ga", "P", "Ga", "Sb", "Ga", "P", "Ga", "Sb", "Ga", "P", "Ga", "P", "Ga", "P", "Ga", "P", "In", "Sb", "Ga", "Sb", "Ga", "P", "Ga", "P", "Ga", "P", "Ga", "P", "Ga", "Sb", "Ga", "P", "Ga", "P", "Ga", "Sb", "Ga", "P", "Ga", "Sb", "Ga", "P", "Ga", "P", "Ga", "P", "Ga", "P"], "positions_A": [[7.999, 0.045, 0.982], [7.984, 1.509, 2.95], [2.008, 2.91, 2.978], [2.013, 4.216, 0.92], [7.992, 0.073, 4.931], [7.992, 1.487, 6.927], [2.0, 2.905, 6.956], [1.995, 4.329, 4.967], [7.992, 0.081, 8.923], [7.992, 1.508, 10.895], [1.997, 2.922, 10.954], [2.001, 4.323, 8.954], [7.993, 0.096, 12.868], [7.985, 1.451, 14.864], [2.023, 2.803, 14.877], [2.003, 4.325, 12.966], [7.985, 5.576, 1.067], [7.984, 7.132, 2.963], [2.0, 8.549, 2.944], [2.023, 9.959, 0.945], [7.989, 5.749, 4.987], [7.992, 7.153, 6.988], [1.998, 8.562, 6.979], [1.993, 9.947, 4.96], [7.99, 5.731, 8.979], [7.992, 7.128, 10.995], [1.996, 8.548, 10.993], [1.999, 9.968, 8.985], [7.988, 5.746, 13.025], [7.985, 7.156, 15.047], [2.02, 8.532, 14.972], [1.993, 9.986, 12.982], [3.988, 0.094, 0.972], [3.999, 1.507, 2.976], [5.98, 2.922, 3.025], [5.971, 4.199, 0.964], [3.993, 0.056, 4.948], [3.994, 1.481, 6.951], [5.991, 2.9, 6.97], [5.995, 4.332, 5.0], [3.994, 0.085, 8.97], [3.994, 1.506, 10.967], [5.994, 2.917, 10.939], [5.989, 4.322, 8.953], [3.994, 0.082, 12.96], [4.003, 1.365, 15.035], [5.969, 2.815, 14.832], [5.988, 4.326, 12.932], [3.992, 5.68, 0.915], [4.001, 7.136, 2.912], [5.99, 8.567, 2.924], [5.967, 9.952, 0.892], [3.996, 5.739, 4.939], [3.994, 7.152, 6.947], [5.993, 8.562, 6.974], [5.997, 9.951, 4.953], [3.996, 5.739, 8.949], [3.995, 7.14, 10.966], [5.996, 8.548, 10.999], [5.993, 9.968, 8.986], [3.998, 5.738, 12.976], [4.001, 7.135, 14.988], [5.971, 8.553, 14.997], [5.998, 9.991, 12.99], [0.007, 11.108, 16.852], [0.027, 1.303, 19.127], [2.172, 2.737, 19.163], [2.026, 4.251, 17.061], [7.99, 11.06, 21.167], [0.031, 1.296, 22.946], [2.019, 2.66, 22.904], [2.081, 4.171, 21.034], [7.993, 5.846, 17.085], [0.031, 7.099, 19.077], [2.02, 8.443, 19.068], [2.105, 9.714, 17.023], [0.152, 5.551, 20.884], [0.009, 7.058, 23.01], [2.14, 8.516, 23.022], [2.038, 9.82, 21.047], [3.981, 11.182, 17.031], [3.945, 1.186, 19.054], [5.799, 2.581, 18.975], [5.967, 4.243, 17.009], [3.991, 11.194, 21.047], [3.978, 1.236, 23.03], [5.99, 2.536, 22.997], [5.95, 4.163, 20.985], [3.995, 5.901, 17.071], [3.97, 7.081, 19.135], [5.974, 8.4, 19.115], [5.884, 9.716, 17.076], [3.886, 5.711, 21.086], [3.966, 7.077, 23.021], [5.829, 8.488, 23.007], [5.948, 9.821, 21.055], [0.014, 11.093, 24.969], [0.013, 1.329, 27.222], [2.182, 2.74, 27.203], [2.044, 4.16, 25.051], [7.989, 11.047, 29.249], [0.026, 1.305, 31.059], [2.0, 2.755, 31.013], [2.075, 4.179, 29.057], [7.991, 5.698, 25.206], [0.026, 7.114, 27.075], [2.029, 8.453, 27.053], [2.128, 9.734, 25.038], [0.155, 5.551, 28.869], [0.018, 7.051, 30.988], [2.135, 8.542, 31.042], [2.038, 9.799, 29.046], [3.97, 11.196, 25.057], [3.948, 1.196, 27.077], [5.778, 2.613, 27.085], [5.943, 4.153, 25.042], [3.989, 11.186, 29.057], [3.979, 1.335, 30.997], [6.003, 2.621, 31.163], [5.957, 4.181, 29.088], [3.989, 5.844, 25.036], [3.975, 7.077, 27.088], [5.963, 8.429, 27.071], [5.857, 9.736, 25.038], [3.882, 5.718, 29.067], [3.958, 7.058, 31.027], [5.838, 8.49, 30.993], [5.946, 9.802, 29.036]]}, "run_times": ["r²SCAN+rVV10 relaxation of a strained layer in VASP, 2 runs (4 to 32 atoms): 65 to 2,592 s each on 16 vCPUs (AMD EPYC, Intel Xeon).", "r²SCAN and HSE06 levels of a strained layer in VASP, 2 runs (4 to 32 atoms): 246 to 3,194 s each on 16 vCPUs (AMD EPYC, Intel Xeon).", "r²SCAN levels of a strained layer, without and with spin–orbit coupling, in VASP, 2 runs (4 to 32 atoms): 62 to 546 s each on 16 vCPUs (AMD EPYC, Intel Xeon).", "r²SCAN relaxation of the superlattice in VASP (128 atoms): 3,704 s on 60 vCPUs (Intel Xeon)."]}